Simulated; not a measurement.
{"formula": "PdPt2Br6", "space_group": "C2/c", "property": "relaxed structure and formation energy", "method": {"name": "r²SCAN+rVV10", "program": "our DFT code"}, "notes": ["The values with spin–orbit coupling rest on a further run, with no atom moved. All the others leave it out. In our tests on six compounds, our DFT code and VASP differed by 0.01 eV per atom on average in the coupling's effect on the formation energy.", "The hull is built from a list of measured and predicted phases of these elements, in the same method. Most of those were relaxed by a learned potential and then loosely by DFT, which in a few left the potential's cell as it was.", "In our tests the cohesive energies of 22 transition metals missed by 0.4 eV per atom on average, and a compound carries its elements' errors in proportion.", "A label such as Br1 counts that element's sites, in the structure's order.", "The formation energy is relative to fcc Pd (ferromagnetic in r²SCAN+rVV10, unlike the real metal; the moments lower that metal by about 10 meV per Pd atom), fcc Pt and solid Br₂.", "Our list of phases has no other structure of this formula, so none was compared."], "caution": "Some of these results are doubtful; see the notes after them.", "structure": {"cell": {"a": 10.958, "b": 11.734, "c": 7.905, "beta": 106.16}, "sites": [["Pd", "4e", 0, 0.1531, 0.25], ["Pt", "8f", 0.1005, 0.3794, 0.5939], ["Br", "8f", 0.096, 0.1717, 0.5688], ["Br", "8f", 0.108, 0.4133, 0.1141], ["Br", "8f", 0.2019, 0.1319, 0.1735]], "relaxed_in": "r²SCAN+rVV10", "before_relaxation": {"source": "a calculated one from the Alexandria database", "space_group": "C2/c", "cell": {"a": 10.233, "b": 12.499, "c": 9.802, "beta": 104}, "sites": [["Pd", "4e", 0, 0.1769, 0.25], ["Pt", "8f", 0.0859, 0.3751, 0.5653], ["Br", "8f", 0.0601, 0.1834, 0.511], ["Br", "8f", 0.1119, 0.4325, 0.1177], ["Br", "8f", 0.2363, 0.1646, 0.2262]]}}, "values": {"formation_energy_eV_per_atom": -0.27, "energy_above_hull_meV_per_atom": 60, "cohesive_energy_eV_per_atom": 3.11, "band_gap_eV": 0.9, "gap_is_direct": false, "least_direct_gap_eV": 0.92, "density_g_per_cm3": 6.64, "volume_Å3_per_atom": 27.12, "magnetic_order": "none", "formation_energy_with_spin_orbit_eV_per_atom": -0.251, "band_gap_with_spin_orbit_eV": 0.85, "least_direct_gap_with_spin_orbit_eV": 0.87, "dimensions_of_bonding": 3, "is_polar": false, "nearest_neighbours_Å": {"Pt–Br": 2.42, "Pd–Br": 2.46}, "neighbours": {"Pd": "4 Br at 2.46 Å [PdBr₄ square, angles 85 to 96°]", "Pt": "4 Br (1 at 2.42, 2 at 2.44 and 1 at 2.45 Å) [PtBr₄ square, angles 84 to 97°]", "Br1": "1 Pt at 2.44 Å and 1 Pd at 2.46 Å (Pt–Br–Pd 99°)", "Br2": "2 Pt at 2.44 and 2.45 Å (96° apart)", "Br3": "1 Pt at 2.42 Å and 1 Pd at 2.46 Å (Pt–Br–Pd 120°)"}, "shortest_distances_of_other_pairs_Å": {"Pt–Pt": 3.64, "Pd–Pt": 3.74}, "lowest_mixture_of_other_formulas": [{"formula": "PtBr3", "space_group": "R-3", "share_of_atoms": 0.444, "formation_energy_eV_per_atom": -0.322, "structure_is_from": "the Materials Project"}, {"formula": "PdBr2", "space_group": "P2_1/c", "share_of_atoms": 0.333, "formation_energy_eV_per_atom": -0.4, "structure_is_by_analogy": true}, {"formula": "PtBr", "space_group": "R-3m", "share_of_atoms": 0.222, "formation_energy_eV_per_atom": -0.238, "structure_is_from": "Alexandria"}], "energy_above_that_mixture_meV_per_atom": 60}, "notes_on_the_results": {"notes": ["DFT reaches this structure both by itself and after a learned potential has taken the relaxation's first steps. No distortion of lower symmetry was looked for, except any that an order of spins or orbitals brings, so the crystal may be unstable against one.", "The crystal's relaxation moved far from the starting structure.", "Through its 4 Br, Pd shares corners with 4 Pt. Through its 4 Br, Pt shares an edge with 1 Pt, and corners with 2 Pd.", "No moments survive from a start with parallel spins.", "The band gap is indirect, from a point near k = (0.56, 0, −0.45) to a point near k = (0.71, 0, −0.44). At their nearest, the two edges' k-points lie 0.10 Å⁻¹ apart. The least direct gap lies at a point near k = (0.66, 0, −0.43). Here k is in the reciprocal axes of the conventional cell.", "In our tests on compounds of Rh, Ir, Pd, Pt or Au with oxygen or a halogen, so narrow a gap in r²SCAN+rVV10 was typically 45 to 65% narrower than HSE06's, which may itself be too wide."], "on_the_method": {"known_error": "On compounds with a large volume per atom in our tests, it missed measured formation enthalpies by 0.06 eV per atom and volumes by 1.7% on average. Its competing phases and elements may have used any of our builds. Put on one zero, their energies agreed within 0.13 meV per atom in nine of ten, but about one magnetic run in fifty ended in another state."}}, "run_times": {"relaxation_and_ground_state": ["The learned potential PET-MAD, first guess at the structure, which DFT may not use (18 atoms): 18 s on 4 vCPUs (AMD EPYC).", "Our DFT code, r²SCAN+rVV10 single point, 4 runs (18 atoms): from 9 s (18 k-points, spin-polarised) to 20 s (96 k-points) on 16 vCPUs (Intel Xeon), summing to 54 s.", "Our DFT code, r²SCAN+rVV10 single point (18 atoms, 36 k-points): 31 s on 4 vCPUs (Intel Xeon).", "Our DFT code, r²SCAN+rVV10 relaxation, 4 runs (18 atoms): from 8 s (24 k-points, 2 steps) to 24 s (45 k-points, 11 steps) on 16 vCPUs (Intel Xeon), summing to 54 s.", "Our DFT code, r²SCAN+rVV10 single point with band energies, 3 runs (18 atoms, 50 k-points): from 8 s (bands at 22 k-points) to 26 s (bands at 113 k-points) on 16 vCPUs (Intel Xeon), summing to 53 s.", "Our DFT code, r²SCAN+rVV10+SOC single point with band energies (18 atoms, 36 k-points, bands at 15 k-points): 62 s on 16 vCPUs (Intel Xeon).", "Together these used 63 vCPU-minutes."]}}